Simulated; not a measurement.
{"formula": "BiRuSe", "space_group": "P2_1/c", "property": "point defect", "of": {"defect": "Bi vacancy"}, "method": {"name": "HSE06 supercell at one k-point, with the atoms held where r²SCAN left them after a search in PBEsol, and corrected for its size", "program": "VASP 6.6.1, with our DFT code for the band gap and the permittivities, and pydefect 0.10.1 for the correction"}, "notes": ["Charges from +3 to −3 were calculated, in a supercell of 48 atoms whose images lie 9.7 Å apart. There, at one mean-value k-point, away from Γ, VASP relaxed 19 defect structures with PBEsol, and then, with r²SCAN, the best at each charge that the defect held. A relaxation stops, often at its first step in the second functional, once it is predicted to gain under 4 meV more in the first or 8 meV in the second, and that gain is counted. One that runs out of steps may have up to 50 meV left. The size correction (after Kumagai and Oba) uses a static permittivity of 35 to 39 by axis.", "Each charge's spin was chosen at a k-point that splits degenerate levels, and in PBEsol unless another came close there, so a higher one may be the true one.", "The remaining notes are on the crystal's structure and ground state.", "Without spin–orbit coupling, the gap in r²SCAN of a compound of Pb, Bi or Po can be far wider than the real one, as it is in PbTe and Bi₂Te₃."], "caution": "Some of these results are doubtful; see the notes after them.", "values": {"host_band_gap_eV": 0.94, "stable_charges": [0, -1, -2], "further_charges_may_be_stable": true, "transition_levels": [{"charges": "0/-1", "above_valence_band_eV": 0.44, "below_conduction_band_eV": 0.5}, {"charges": "-1/-2", "above_valence_band_eV": 0.83, "below_conduction_band_eV": 0.11}]}, "structure": {"cell": {"a": 6.55, "b": 6.444, "c": 6.568, "beta": 113.34}, "sites": [["Bi", "4e", 0.145, 0.1375, 0.3749], ["Ru", "4e", 0.2966, 0.5123, 0.3024], ["Se", "4e", 0.3524, 0.6356, 0.6761]], "relaxed_in": "r²SCAN", "starting_structure": "a calculated one, made by putting other elements into a structure from the Materials Project or the Crystallography Open Database and relaxing it with the learned potential PET-OMat"}, "ground_state": {"method": "r²SCAN", "program": "our DFT code", "energy_above_hull_meV_per_atom": 0, "magnetic_order": "none"}, "notes_on_the_results": {"notes": ["VASP then ran HSE06 on five of the defect's structures and on the perfect cell, with the atoms held. Those are the states that were stable in r²SCAN or might become so, and the hybrid hasn't tested any other charge. The valence-band top is the perfect cell's highest level, moved by r²SCAN's step from its k-point to the true top, and the gap of 0.9 eV is HSE06's by our DFT code. These values leave out spin–orbit coupling, which narrows the ground state's gap by 0.05 eV.", "A charge of +1 isn't counted, since its last carriers may belong to the host, and stay near the defect only in so small a cell. But it may be a real state of the defect.", "As the Fermi level rises through the gap, the defect's charge seems to go from +1 to 0, then −1, then −2. (+1/0) isn't settled, and came out 0.27 eV above the valence-band top and 0.67 eV below the conduction-band bottom. (0/−1) lies 0.44 eV above the valence-band top and 0.50 eV below the conduction-band bottom. (−1/−2) lies 0.83 eV above the valence-band top and 0.11 eV below the conduction-band bottom.", "Counting from the valence-band top, the study from r²SCAN's energies, in the same gap, has (0/−1) at 0.65 eV.", "At a charge of +1, its 3 nearest Ru (at first 2.72 to 2.78 Å away) move about 0.05 Å outwards, and its nearest Se (at first 2.84 Å away) moves about 0.1 Å inwards. At a charge of 0, with one unpaired electron and 48% of the atoms' spin on one Ru, its 3 nearest Ru (at first 2.72 to 2.78 Å away) move about 0.05 Å outwards, and its nearest Se (at first 2.84 Å away) moves about 0.15 Å inwards. At a charge of −1, with two unpaired electrons and 67% of the atoms' spin on two Ru, its 3 nearest Ru (at first 2.72 to 2.78 Å away) move about 0.1 Å outwards, and its nearest Se (at first 2.84 Å away) moves about 0.2 Å inwards. At a charge of −2, with one unpaired electron and 58% of the atoms' spin on two Ru, its 3 nearest Ru (at first 2.72 to 2.78 Å away) move about 0.1 Å outwards, and its nearest Se (at first 2.84 Å away) moves about 0.15 Å inwards.", "That near the conduction-band bottom, and at so high a charge, (−1/−2) may not lie in the gap at all, given the error of the correction for the cell's size."], "on_the_method": {"known_error": "This sort of defect wasn't checked systematically, but donors' levels deeper than 0.1 eV were 0.3 eV from measured ones on average, and anion vacancies' 0.5 eV."}}, "run_times": {"this_property": ["Our DFT code, r²SCAN single point (12 atoms, 40 k-points): 11 s on 4 vCPUs (AMD EPYC).", "Our DFT code, HSE06 single point with band energies (12 atoms, 64 k-points, bands at 6 k-points): 3.3 min on 16 vCPUs (AMD EPYC).", "Our DFT code, HSE06 single point (12 atoms, 64 k-points): 2.4 min on 16 vCPUs (AMD EPYC).", "Our DFT code, r²SCAN single point with band energies (12 atoms, 80 k-points, bands at 4 k-points): 16 s on 4 vCPUs (AMD EPYC).", "Our DFT code, r²SCAN DFPT Γ-point phonons, permittivity and Born charges with their ground state (12 atoms, 150 k-points, further k-points of its own for the field's response): 4.4 min on 16 vCPUs (AMD EPYC).", "pydefect, finite-size charge corrections, 25 runs: 2 to 3 s each on 4 vCPUs (AMD EPYC), summing to 57 s.", "Its runs, timed or not, include those on the perfect crystal, and the semilocal search for the defect's structures."]}}